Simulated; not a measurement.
{"molecule": "Hf(NMe2)3", "what": "The cross section and rate for the ionisation of tris(dimethylamido)hafnium by electrons, with its polarisability, in the gas", "formula": "C6H18HfN3", "ligands": {"NMe2": "dimethylamido"}, "about": "Each species is calculated as one molecule in vacuum, in its lowest form found. Molecules are chosen to fill series, and some have never been made.", "series": ["The ions of M(NMe2)3, in the gas", "The ions of Hf(NMe2)2X, in the gas", "The ions of HfX3, in the gas", "The ions of HfH₃₋ₙ(NMe2)ₙ, in the gas", "The ions of HfMe₃₋ₙ(NMe2)ₙ, in the gas", "The ions of HfF₃₋ₙ(NMe2)ₙ, in the gas", "The ions of HfCl₃₋ₙ(NMe2)ₙ, in the gas", "The ions of HfBr₃₋ₙ(NMe2)ₙ, in the gas", "The ions of HfI₃₋ₙ(NMe2)ₙ, in the gas", "The ions of Hf(NH2)₃₋ₙ(NMe2)ₙ, in the gas", "The ions of Hf(NMe2)ₙ, in the gas", "The ions of Hf(NMe2)₃₋ₙ(NEtMe)ₙ, in the gas", "The ions of Hf(NMe2)₃₋ₙ(OH)ₙ, in the gas", "The ions of Hf(NMe2)₃₋ₙ(OMe)ₙ, in the gas", "The ions of Hf(NMe2)₃₋ₙ(OEt)ₙ, in the gas", "The ions of Hf(NMe2)₃₋ₙ(OiPr)ₙ, in the gas"], "method": {"structure": "The lowest form found of the neutral, a doublet, from starts that the learned potential OrbMol-v2 proposed. It was relaxed in ωB97X-D3(BJ), in PySCF.", "cross_section": "The binary-encounter-Bethe (BEB) model of Kim and Rudd (Phys. Rev. A 50, 3954), a formula with no fitted constant, on the binding and kinetic energies of Hartree–Fock orbitals from PySCF 2.15.1. Those are in def2-TZVP. The level with the largest share (100%) of the orbital that ωB97X-D3(BJ)'s ion lacks is moved to ωB97M-V's vertical ionisation energy, as is any that lies above that, and the others keep Hartree–Fock's energies, which are often too deep. The rates depend strongly on those levels, so they're rougher than the peak. It's the total over all the ions that a collision gives, but leaves out excitation followed by autoionisation. Orbitals of like energies are listed together. Atoms beyond Ne have that basis uncontracted, and SBKJC core potentials, after Huo and Kim (Chem. Phys. Lett. 319, 576). Ionisation from those cores is left out.", "on_G₀W₀'s_levels": "The same sum, on ωB97X-D3(BJ)'s orbitals in that basis, with their binding energies from PySCF's G₀W₀ (density-fitted, by analytic continuation), and with no level moved. Each estimates a band of the photoelectron spectrum, without spin–orbit coupling, though beyond about 20 eV a real band often breaks up into satellites. Levels that DFT puts deeper than 40 eV only keep DFT's energies, and are marked so. A level's make-up is Löwdin's, in the free atoms' orbitals. Each spin has levels of its own, which only roughly stand for the ion's multiplets.", "dipole_and_polarisability": "ωB97M-V without its VV10 term, in PySCF, with all electrons in x2c-TZVPPall and diffuse functions. The polarisability is the electronic part alone, from the dipole in small static fields."}, "checks_against_measurements": ["On 1 measured peak cross section of a transition metal's compound, BEB on Hartree–Fock's levels is off by 0.30 Å² (2.0%), but that is too few to judge. BEB on G₀W₀'s levels is off by 9.7%.", "The rates, and the cross sections away from the peak, aren't checked.", "On 23 measured first photoelectron bands of transition metals' compounds (mostly closed shells), G₀W₀ is off by a mean of 0.25 eV (2.6%) and at most 0.7 eV, which passes the limit of 5% that was set beforehand. Their deeper levels aren't checked.", "On 16 measured polarisabilities (of hydrides, halides, three metallocenes and OsO4), ωB97M-V is off by a mean of 0.31 Å³ (3.6%), which passes the limit of 6% that was set beforehand, as do its trends. It had no case like this one, so this counts as unchecked."], "vertical_ionisation_energy_eV": {"ωB97M-V": 5.41, "PBE0-D3(BJ)": 5.42, "r²SCAN-D4": 5.45, "B2GP-PLYP-D3(BJ)": 5.33}, "Hartree–Fock_orbitals_[binding_eV,kinetic_eV,electrons]": [[6.3, 20.0, 1, "moved to the ionisation energy"], [9.0, 38.3, 1], [9.2, 38.8, 3], [9.5, 39.5, 2], [12.2, 42.3, 4], [12.5, 39.7, 2], [13.6, 33.7, 2], [13.9, 33.6, 4], [14.6, 27.4, 6], [16.2, 33.6, 6], [16.7, 27.4, 10], [17.5, 27.4, 2], [22.3, 39.8, 6], [25.8, 36.7, 6], [31.8, 47.0, 6], [43.0, 44.2, 1], [44.1, 42.6, 5], [80.4, 33.1, 2], [306.1, 436.0, 12], [422.3, 601.9, 6]], "BEB_cross_section_Å²": {"8 eV": 0.979, "10 eV": 1.86, "12 eV": 3.15, "15 eV": 5.56, "20 eV": 11.2, "30 eV": 19.6, "50 eV": 26.6, "70 eV": 28.1, "100 eV": 27.3, "200 eV": 21.6, "500 eV": 12.7, "1000 eV": 7.68}, "its_peak": {"eV": 74, "Å²": 28.1}, "BEB_rate_coefficient_for_Maxwellian_electrons_m³_per_s": {"kT = 2 eV": {"value": 2.6e-15, "with_the_methods'_highest_and_lowest_ionisation_energies": [2.6e-15, 2.7e-15]}, "kT = 3 eV": {"value": 1.1e-14, "with_the_methods'_highest_and_lowest_ionisation_energies": [1.1e-14, 1.2e-14]}, "kT = 5 eV": {"value": 4.9e-14, "with_the_methods'_highest_and_lowest_ionisation_energies": [4.9e-14, 5e-14]}, "kT = 10 eV": {"value": 2.1e-13, "with_the_methods'_highest_and_lowest_ionisation_energies": [2.1e-13, 2.1e-13]}}, "on_G₀W₀'s_levels": {"G₀W₀_levels_[binding_eV,kinetic_eV,electrons,make-up]": [[5.5, 21.1, 1, "53% Hf 5d, 35% Hf 6s"], [8.1, 40.1, 2, "72% N 2p"], [8.4, 39.7, 4, "62% N 2p"], [11.0, 44.0, 4, "46% N 2p"], [11.3, 40.9, 2, "43% N 2p, 22% C 2p"], [13.0, 34.0, 6, "52% C 2p, 34% H 1s"], [13.7, 28.1, 6, "59% C 2p, 38% H 1s"], [15.0, 34.2, 6, "49% C 2p, 27% N 2p"], [15.3, 27.9, 10, "51% C 2p, 25% H 1s"], [16.1, 27.3, 2, "46% C 2p, 22% N 2p"], [19.8, 40.8, 6, "32% H 1s, 23% C 2p"], [22.7, 37.8, 6, "47% C 2s, 31% H 1s"], [26.9, 47.6, 6, "41% N 2s, 27% C 2s"], [39.0, 43.0, 4, "97% Hf 5p"], [39.3, 42.6, 2, "95% Hf 5p"], [71.9, 33.5, 2, "97% Hf 5s", "DFT's"], [280.1, 435.5, 12, "99% C 1s", "DFT's"], [391.3, 601.4, 6, "100% N 1s", "DFT's"]], "BEB_cross_section_Å²": {"8 eV": 0.878, "10 eV": 2.36, "12 eV": 4.06, "15 eV": 7.24, "20 eV": 14.1, "30 eV": 23.7, "50 eV": 31.0, "70 eV": 32.3, "100 eV": 31.1, "200 eV": 24.4, "500 eV": 14.2, "1000 eV": 8.55}, "its_peak": {"eV": 70, "Å²": 32.3}, "BEB_rate_coefficient_for_Maxwellian_electrons_m³_per_s": {"kT = 2 eV": 3e-15, "kT = 3 eV": 1.4e-14, "kT = 5 eV": 6.1e-14, "kT = 10 eV": 2.6e-13}, "agreement": "Its first level, at 5.51 eV, is 2% above ωB97M-V's vertical ionisation energy. Its peak is 15% above that on Hartree–Fock's levels, and its rate at kT = 3 eV is 22% above theirs."}, "in_ωB97M-V": {"dipole_moment_D": 0.72, "mean_polarisability_Å³": 24.3}, "atoms_in_ωB97X-D3(BJ)_Å": "Hf 0.000 0.000 0.000; C 2.411 1.259 -1.052; N 1.653 0.027 -1.187; C 2.216 -0.882 -2.159; H 2.446 1.838 -1.996; H 3.453 1.073 -0.729; H 1.956 1.913 -0.282; H 3.242 -1.197 -1.884; H 2.271 -0.423 -3.166; H 1.597 -1.789 -2.245; C -2.145 1.645 1.094; N -1.019 1.752 0.182; C -0.899 3.060 -0.420; H -2.072 2.363 1.933; H -3.116 1.815 0.586; H -2.184 0.636 1.548; H -0.048 3.087 -1.119; H -1.807 3.334 -0.993; H -0.739 3.851 0.340; C -0.294 -2.900 -0.103; N -1.114 -1.703 -0.030; C -2.531 -1.985 -0.035; H 0.782 -2.637 -0.073; H -0.474 -3.581 0.751; H -0.466 -3.472 -1.036; H -2.832 -2.602 0.835; H -3.112 -1.050 -0.002; H -2.837 -2.533 -0.948", "run_times": ["ωB97X-D3(BJ) relaxations of a neutral species, with its vibrations, and its single points in four functionals and with spin–orbit coupling, and its ions at that structure, its Hartree–Fock orbitals and its dipole in small fields, in PySCF (28 atoms): 3,734 s on 16 vCPUs (AMD EPYC).", "ωB97X-D3(BJ) single points of a neutral and its cation, with the neutral's Hartree–Fock orbitals and G0W0 levels, in PySCF (28 atoms): 491 s on 16 vCPUs (AMD EPYC)."]}